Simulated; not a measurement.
{"formula": "Ge3TeSe2", "space_group": "P2_1/m", "property": "refractive index and optical absorption", "method": {"name": "r²SCAN+rVV10 by independent particles, moved to HSE06's gap, without excitons, local fields, phonons or spin–orbit coupling", "program": "dft", "known_error": "In our tests on 54 crystals with direct gaps over 1.2 eV, it missed the refractive index measured below the gap by 3% on average, while Abbe numbers were about a quarter too high, and absorption near the edge was often only half the measured."}, "notes": ["Local fields would lower the index and the absorption most for light polarised perpendicular to its chains. If p, d or f levels of Te form a band edge, spin–orbit coupling mixes them, which can brighten a weak or forbidden transition, though not one that parity forbids, and can shrink the spread between polarisations.", "Coordinates of k are in the reciprocal axes of the conventional cell."], "caution": "The crystal's structure or ground state is in some doubt; see the notes after the results.", "values": {"refractive_index_at_long_wavelengths": 4.04, "electronic_permittivity": 16.3, "refractive_index_at_589_nm": 4.86, "refractive_index_at_589_nm_by_polarisation": {"at 38° from a": 4.67, "at 45° from c": 4.81, "along b": 5.13}, "birefringence_at_long_wavelengths": 0.233, "birefringence_at_589_nm": 0.453, "abbe_number": null, "onset_of_direct_absorption_at_1_per_μm_eV": 1.27, "onset_above_band_gap_eV": 0.79, "onset_of_direct_absorption_at_10_per_μm_eV": 1.65, "direct_absorption_at_589_nm_per_μm": 27, "efficiency_of_an_ideal_solar_cell_0.5_μm_thick_by_direct_absorption_percent": 8.0}, "structure": {"cell": {"a": 6.045, "b": 3.93, "c": 12.611, "beta": 96.72}, "sites": [["Ge", "2e", 0.1502, 0.25, 0.156], ["Ge", "2e", 0.2141, 0.25, 0.5104], ["Ge", "2e", 0.3569, 0.25, 0.838], ["Te", "2e", 0.5564, 0.25, 0.3721], ["Se", "2e", 0.7632, 0.25, 0.0467], ["Se", "2e", 0.9708, 0.25, 0.7276]], "relaxed_in": "r²SCAN+rVV10", "starting_structure": "a calculated one from the Alexandria database"}, "ground_state": {"method": "r²SCAN+rVV10", "program": "dft", "energy_above_hull_meV_per_atom": 76, "magnetic_order": "none"}, "notes_on_the_results": {"notes": ["Every transition is moved up by 0.25 eV, which makes the least direct gap 0.99 eV, as in HSE06. The band gap in HSE06 is 0.47 eV, and without phonons nothing is absorbed between the two.", "The transition across r²SCAN+rVV10's least direct gap, at a point near k = (0.34, 0, 0.39), is weak: its Kane energy 2|p|²/m is 1.00 eV, as a mean over polarisations. The first transition at that point whose mean Kane energy is 1 eV or more lies 0.33 eV higher.", "Some polarisation reaches 1 per μm at 1.02 eV, and at 1.48 eV all of them do, a spread of 0.45 eV. The first polarisation lies at 26° from a and the last along b, 90° apart.", "Up to 8 eV, the mean ε₂, smoothed, has a peak of 25 at 3.4 eV.", "Light of 589 nm lies above the direct gap, so the index there is the real part of a complex one, which we haven't tested and which can change fast with the wavelength. The mean index doesn't rise from 656 nm to 486, where it is 4.98 and 4.82, so it has no Abbe number.", "Sunlight (AM1.5G) offers 66.8 mA/cm² above the band gap of 0.47 eV, of which a film 500 nm thick on a mirror, with no reflection at its front, absorbs 41.6 by direct transitions. With only the radiative loss of a perfect absorber with that gap, a film's efficiency would be 8.0%. With so indirect a gap a real film also absorbs with a phonon's help, as silicon does, and could be far more efficient.", "The onsets share the error of HSE06's gap. In our tests on 27 semiconductors to which it gave under 1 eV, HSE06 missed the measured gap by 0.2 eV on average.", "The remaining notes are on the crystal's structure and ground state.", "The crystal's relaxation moved far from the starting structure.", "Another structure of this formula, one from OQMD in space group P3m1, lies 21 meV per atom below the crystal.", "In r²SCAN+rVV10, a gap as narrow as this crystal's is often half the real one, or less."]}, "run_times": {"this_property": ["HSE06 single point with band energies, 3 runs (12 atoms, 70 k-points): from 52 s (bands at 7 k-points) to 68 s (bands at 13 k-points) on 16 vCPUs (AMD EPYC), summing to 3.1 min.", "r²SCAN+rVV10 single point with independent-particle optics, 2 runs (12 atoms, 120 k-points): 21 s (1 k-point for the optics, 19 empty bands) and 9.6 min (55 empty bands) on 16 vCPUs (AMD EPYC).", "Together these used 3.5 vCPU-hours."]}}